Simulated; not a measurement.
{"formula": "CuSeO3", "space_group": "Pbca", "property": "refractive index and optical absorption", "method": {"name": "r²SCAN by independent particles, moved to HSE06's gap, without excitons, local fields, phonons or spin–orbit coupling", "program": "dft", "known_error": "We have no test on magnets, and in our tests on 54 other crystals with direct gaps over 1.2 eV, it missed the refractive index measured below the gap by 3% on average."}, "notes": ["The onsets share the error of HSE06's gap. In our tests on nine magnetic oxides of copper, HSE06's gap was always wider than the measured one, by 1.4 eV on average.", "Coordinates of k are in the reciprocal axes of the conventional cell.", "The remaining notes are on the crystal's structure and ground state.", "r²SCAN can choose the wrong magnetic order, or give one to a crystal that really has none."], "caution": "Some of these results are doubtful; see the notes after them.", "structure": {"cell": {"a": 5.963, "b": 12.244, "c": 7.039}, "sites": [["Cu", "8c", 0.1518, 0.0927, 0.0751], ["Se", "8c", 0.1095, 0.1451, 0.5522], ["O", "8c", 0.0273, 0.5914, 0.1438], ["O", "8c", 0.1445, 0.5686, 0.5425], ["O", "8c", 0.2038, 0.2358, 0.9606]], "relaxed_in": "r²SCAN", "starting_structure": "a calculated one from the Materials Project"}, "values": {"refractive_index_at_long_wavelengths": 2.02, "electronic_permittivity": 4.07, "refractive_index_at_589_nm": 2.09, "refractive_index_at_589_nm_by_polarisation": {"along a": 2.22, "along b": 2.18, "along c": 1.86}, "birefringence_at_long_wavelengths": 0.302, "birefringence_at_589_nm": 0.36, "abbe_number": 16, "onset_of_direct_absorption_at_1_per_μm_eV": 3.48, "onset_above_band_gap_eV": 0.02, "onset_of_direct_absorption_at_10_per_μm_eV": 3.53, "direct_absorption_at_589_nm_per_μm": 0, "efficiency_of_an_ideal_solar_cell_0.5_μm_thick_by_direct_absorption_percent": 1.4}, "ground_state": {"method": "r²SCAN", "program": "dft", "energy_above_hull_meV_per_atom": 0, "magnetic_order": "antiferromagnetic"}, "notes_on_the_results": {"notes": ["Every transition is moved up by 2.22 eV, which makes the least direct gap 3.48 eV, as in HSE06. The band gap in HSE06 is 3.46 eV, and without phonons nothing is absorbed between the two.", "The transition across r²SCAN's least direct gap, at a point near k = (0, 0.5, 0.25), is weak: its Kane energy 2|p|²/m is 0.09 eV, as a mean over polarisations (0.26 along a, 0.00 along b and 0.02 along c). No transition at that point up to 3.0 eV higher has a mean Kane energy of 1 eV. But absorption is strong just above that gap, so the transition across the least direct gap doesn't describe the edge.", "Some polarisation reaches 1 per μm at 3.48 eV, and at 3.68 eV all of them do, a spread of 0.20 eV. By axis, it is first reached at 3.48 eV along a, 3.68 eV along b and 3.49 eV along c.", "Up to 10 eV, the mean ε₂, smoothed by 0.1 eV, has peaks of 4.1 at 4.0 eV, 2.0 at 4.6 eV, 1.2 at 5.7 eV and 4.0 at 9.3 eV.", "The shift exceeds the gap that it corrects, so the strength of the absorption near the edge is uncertain. Where that absorption is strong, the index is uncertain too, even at long wavelengths. In a magnet one shift for all transitions is crude, and those within an ion's own shell, which colour many such crystals, are missing. Local fields, which are strong in a molecule or a molecular ion, would lower the index most along its bonds, and can halve the birefringence.", "The remaining notes are on the crystal's structure and ground state.", "Without a U, the gap in r²SCAN of a compound with moments on an open d shell can be several times too narrow."]}, "run_times": {"this_property": ["HSE06 single point with band energies (40 atoms, 18 k-points, bands at 8 k-points, spin-polarised): 1.9 min on 32 vCPUs (AMD EPYC).", "r²SCAN single point with independent-particle optics (40 atoms, 80 k-points, 40-point k-mesh for the optics, 325 bands, k·p interpolation between the k-points, spin-polarised): 3.0 min on 16 vCPUs (AMD EPYC).", "r²SCAN single point with independent-particle optics (40 atoms, 80 k-points, 1 k-point for the optics, 51 empty bands, spin-polarised): 3.2 min on 16 vCPUs (AMD EPYC).", "Together these used 2.7 vCPU-hours."]}}